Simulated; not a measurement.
{"formula": "TmPtSb", "space_group": "F-43m", "property": "second-order optical susceptibility", "method": {"name": "r²SCAN perturbation theory to third order, for the electrons at low frequency with the ions held", "program": "Our DFT code, with our own scripts for the figures over directions", "known_error": "The error of these figures isn't known, since our tests against measurement counted no such run."}, "notes": ["The response has local fields but no excitons, and keeps r²SCAN's own gap, which is about 0.3 eV on its k-mesh, though a mesh can miss the band edges.", "A direction in square brackets is a lattice vector's.", "If spin–orbit coupling, which this response leaves out, makes the real gap narrower than r²SCAN's is without it, the electrons' response is probably larger, and if it closes or inverts the gap these values don't hold.", "The remaining notes are on the crystal's structure and ground state.", "Tm is calculated as trivalent, with its 4f electrons held in the core, so their moment and levels are left out. Its PAW file is pslibrary's, regenerated with an added f projector that was set by agreement with VASP.", "Tm's empty 4f level may really lie below the conduction band, and narrow the gap.", "The ground state's band edges weren't searched for again with spin–orbit coupling, so its gap with that may be too wide. The ground state's two gaps alone don't show whether spin–orbit coupling has inverted the bands.", "With spin–orbit coupling a gap in r²SCAN is usually too narrow, unless the bands are inverted, so it needn't be nearer the real one than the gap without.", "The ground state's values with spin–orbit coupling are our DFT code's without it, plus the changes that VASP finds in r²SCAN, since our DFT code can't add it with our PAW files that hold 4f electrons in the core."], "caution": "Some of these results are doubtful; see the notes after them.", "values": {"powder_d_pm_per_V": null, "largest_d_with_pump_and_harmonic_polarised_alike_pm_per_V": null}, "structure": {"cell": {"a": 6.511}, "sites": [["Tm", "4a", 0, 0, 0], ["Pt", "4c", 0.25, 0.25, 0.25], ["Sb", "4b", 0.5, 0.5, 0.5]], "relaxed_in": "r²SCAN", "starting_structure": "a calculated one from the Materials Project"}, "ground_state": {"method": "r²SCAN", "program": "our DFT code", "energy_above_hull_meV_per_atom": 0, "magnetic_order_without_4f_moments": "none"}, "notes_on_the_results": {"notes": ["This run failed a check, so its figures are only in these notes, as calculated, and aren't given as values. In r²SCAN the gap is only 0.29 eV, under our limit of 0.3 eV, below which a response of third order may be far off. In r²SCAN the least direct gap is only 0.29 eV, under our limit of 0.7 eV, below which a response of third order depends strongly on the gap, and may not be converged.", "d = χ⁽²⁾/2 in pm/V, with x, y and z along a, b and c: d₁₄ = −2252, and symmetry gives the rest.", "Kurtz and Perry's root mean square over orientations, as for a powder, is 1903 pm/V. With the pump and its harmonic polarised alike, d reaches 2600 pm/V, along [111].", "The electrons' refractive index at low frequency is 4.321. Miller's ratio, the powder's d over the cube of the mean susceptibility of 17.7, is 0.345 pm/V. The run bounds its own numerical error at 4.30 pm/V in an entry of d.", "The remaining notes are on the crystal's structure and ground state.", "Without spin–orbit coupling, a narrow gap in r²SCAN of a compound of Sb, Te, Hg or Tl can be too wide as well as too narrow."]}, "run_times": {"this_property": ["Our DFT code, r²SCAN DFPT Raman tensors and χ⁽²⁾ with their ground state (3 atoms, 5×5×5 k-mesh, 8×8×8 non-uniform k-mesh for the field's response in a reduced basis): 2.2 min on 16 vCPUs (AMD EPYC)."]}}